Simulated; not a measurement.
{"formula": "Sn3Se2I2", "space_group": "C2/m", "property": "spin–orbit splittings at the band edges", "method": {"name": "r²SCAN with spin–orbit coupling", "program": "dft", "known_error": "In our tests on 11 semiconductors with no atom heavier than tellurium, r²SCAN's split-off energies were typically 5% under the measured ones (in Carrier and Wei, arXiv:cond-mat/0403409), while its gaps are usually too narrow, and its spin splittings have had only one test against measurement (Sakano et al., arXiv:1205.3005)."}, "notes": ["The bands, and so the gap, were made self-consistent with spin–orbit coupling, with no atom moved.", "The crystal has an inversion, which with time reversal keeps every level twofold, so no band's spins are split.", "Coordinates of k are in the reciprocal axes of the conventional cell."], "caution": "The crystal's structure or ground state is in some doubt; see the notes after the results.", "values": {"r²SCAN_gap_without_the_coupling_eV": 0.71, "r²SCAN_gap_with_the_coupling_eV": 0.62, "valence_top_at": "near k = (0.89, 0, 0.03)", "conduction_bottom_at": "zone-boundary point k = (1, 0, 0)", "valence_spin_splitting_meV": 0, "valence_spin_splitting_coefficient_α_eV_Å": 0, "conduction_spin_splitting_meV": 0, "conduction_spin_splitting_coefficient_α_eV_Å": 0}, "structure": {"cell": {"a": 14.021, "b": 4.296, "c": 8.034, "beta": 98.71}, "sites": [["Sn", "2a", 0, 0, 0], ["Sn", "4i", 0.2465, 0, 0.7815], ["Se", "4i", 0.3678, 0, 0.0893], ["I", "4i", 0.1127, 0, 0.3682]], "relaxed_in": "r²SCAN+rVV10", "starting_structure": "a calculated one from the Alexandria database"}, "ground_state": {"method": "r²SCAN+rVV10", "program": "dft", "energy_above_hull_meV_per_atom": 44, "magnetic_order": "none"}, "notes_on_the_results": {"notes": ["Without the coupling, neither edge is a threefold level that lies clear of the other bands, so no split-off energy is given.", "The remaining notes are on the crystal's structure and ground state.", "At its size, the gap in r²SCAN+rVV10 is typically 20 to 40% too narrow, by our tests, and can be under half the real one."]}, "run_times": {"this_property": ["r²SCAN single point, 2 runs (7 atoms): 8 s (48 k-points) and 25 s (200 k-points) on 4 vCPUs (Intel Xeon).", "r²SCAN single point with band energies (7 atoms, 96 k-points, bands at 168 k-points): 6 s on 16 vCPUs (AMD EPYC).", "r²SCAN single point with band energies, 2 runs (7 atoms, 96 k-points): 17 s (bands at 12 k-points) and 21 s (bands at 30 k-points) on 4 vCPUs (Intel Xeon).", "r²SCAN+SOC single point with band energies (7 atoms, 80 k-points, with a search for the band edges over many further k-points): 16 s on 16 vCPUs (Intel Xeon).", "Together these used 11 vCPU-minutes."]}}